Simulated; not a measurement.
{"formula": "Ba2(BO3)Br", "space_group": "P-3m1", "property": "refractive index and optical absorption", "method": {"name": "r²SCAN by independent particles, moved to HSE06's gap, without excitons, local fields, phonons or spin–orbit coupling", "program": "dft", "known_error": "In our tests on 54 crystals with direct gaps over 1.2 eV, it missed the refractive index measured below the gap by 3% on average, while Abbe numbers were about a quarter too high, and absorption near the edge was often only half the measured."}, "notes": ["The remaining notes are on the crystal's structure and ground state.", "The gap in r²SCAN is typically 20 to 30% too narrow, by our tests."], "values": {"refractive_index_at_long_wavelengths": 1.75, "electronic_permittivity": 3.05, "refractive_index_at_589_nm": 1.77, "refractive_index_at_589_nm_by_polarisation": {"across c": 1.78, "along c": 1.75}, "birefringence_at_long_wavelengths": 0.029, "birefringence_at_589_nm": 0.031, "abbe_number": 46, "onset_of_direct_absorption_at_1_per_μm_eV": 5.83, "onset_above_band_gap_eV": 0.94, "onset_of_direct_absorption_at_10_per_μm_eV": 6.81, "direct_absorption_at_589_nm_per_μm": 0, "efficiency_of_an_ideal_solar_cell_0.5_μm_thick_by_direct_absorption_percent": 0.0}, "structure": {"cell": {"a": 5.527, "c": 11.089}, "sites": [["Ba", "2d", "1/3", "2/3", 0.0733], ["Ba", "2d", "1/3", "2/3", 0.7019], ["B", "2c", 0, 0, 0.1322], ["O", "6i", 0.1449, 0.8551, 0.8681], ["Br", "2d", "1/3", "2/3", 0.3874]], "relaxed_in": "r²SCAN", "starting_structure": "a calculated one from the Open Quantum Materials Database"}, "ground_state": {"method": "r²SCAN", "program": "dft", "energy_above_hull_meV_per_atom": 0, "magnetic_order": "none"}, "notes_on_the_results": {"notes": ["Every transition is moved up by 0.92 eV, which makes the least direct gap 4.89 eV, as in HSE06. That is also its band gap.", "The transition across r²SCAN's least direct gap, at Γ, is forbidden or nearly so: its Kane energy 2|p|²/m is under 0.01 eV. The first transition at that point whose mean Kane energy is 1 eV or more lies 1.50 eV higher.", "Direct absorption that is under 1 per μm, but can still matter in a thick piece, begins at the least direct gap of 4.89 eV.", "The polarisations' onsets lie close together: their spread, from where one reaches 1 per μm to where all do, is 0.01 eV.", "Up to 12 eV, the mean ε₂, smoothed, has peaks of 3.9 at 8.0 eV, 5.2 at 8.9 eV and 4.5 at 9.6 eV.", "The onsets share the error of HSE06's gap. In our tests on crystals other than halides to which it gave 4 to 6 eV, HSE06 missed 14 measured band gaps by 0.4 eV on average, nearly always too narrow, and 28 edges of absorption by as much, either way."]}, "run_times": {"this_property": ["HSE06 single point with band energies (14 atoms, 36 k-points, bands at 3 k-points): 20 s on 16 vCPUs (AMD EPYC).", "r²SCAN single point with independent-particle optics, 2 runs (14 atoms, 75 k-points): 14 s (1 k-point for the optics, 50 empty bands) and 6.8 min (76 empty bands) on 4 vCPUs (AMD EPYC).", "Together these used 34 vCPU-minutes."]}}